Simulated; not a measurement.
{"formula": "BaBi3", "space_group": "Pm-3m", "property": "orbital make-up of the electronic states", "method": {"name": "r²SCAN+rVV10, with Löwdin's projections of the states", "program": "our DFT code", "known_error": "In our tests on 61 crystals, our DFT code and VASP agreed within 0.05 eV on a centre and 1 point on a share nine times in ten, but another choice of orbitals often changes a share by 10 to 60% of itself, and typically moves a centre by 0.1 eV, or by 0.3 for an early metal's d and 0.7 for a metal's p."}, "notes": ["Our DFT code projects the states on free atoms' orbitals, made orthogonal by Löwdin's method, and our own script averages over energy, so counts and shares are approximate.", "A shell's centre is the mean energy of the middle 80% of its filled states, over all its element's atoms, and its marks are the means around their 10% and 90% points. Its count includes its share of the bonds, so a formally empty shell has one too.", "Energies are from the Fermi level, and states are counted down to −17 eV. A shell may have gaps between its marks, so its centre is a mean and needn't be a level. Weight in a distant band can pull a mark far out, and the centre too.", "Densities of states are of both spins, and are converged to about 5%, except beside narrow peaks and in dips. Those at the Fermi level are averaged over about 0.1 eV, so beside a steep edge they take in its tail.", "The rest of the states lies in shells that aren't named, such as most elements' outer s, or in no orbital, as between the atoms. Most metals' empty p shells aren't projected on, so their neighbours' counts and shares take in part of that weight.", "The empty d shell of Ba is projected on for the shares, and not for the counts.", "The d shell of Ba is wide enough to take in part of the neighbours' states, so its weight at the Fermi level can be too high.", "These states are calculated without spin–orbit coupling, which would split Ba 5p and Bi 6p.", "The remaining notes are on the crystal's structure and ground state.", "A real form can lie above another if it is made at high pressure or temperature. DFT can also misrank two forms, as r²SCAN puts rutile above anatase, and hcp Co above bcc."], "caution": "The crystal's structure or ground state is in some doubt; see the notes after the results.", "structure": {"cell": {"a": 5.108}, "sites": [["Ba", "1a", 0, 0, 0], ["Bi", "3c", 0, 0.5, 0.5]], "relaxed_in": "r²SCAN+rVV10", "starting_structure": "a calculated one from the Materials Project"}, "values": {"filled_shells": {"Ba 5p": {"electrons_per_atom": 6.0, "centre_eV": -13.64, "lower_mark_eV": -13.9, "upper_mark_eV": -12.5}, "Bi 6s": {"electrons_per_atom": 1.9, "centre_eV": -10.58, "lower_mark_eV": -12.1, "upper_mark_eV": -7.6}, "Bi 6p": {"electrons_per_atom": 3.5, "centre_eV": -2.23, "lower_mark_eV": -5.3, "upper_mark_eV": -0.5}}, "states_at_the_fermi_level_per_eV_per_atom": 0.51, "mean_states_per_eV_per_atom_in_ranges_from_the_fermi_level": {"−1.5 to 0 eV": 0.56, "−0.3 to 0 eV": 0.56, "0 to 0.3 eV": 0.48, "0 to 1.5 eV": 0.47}, "shares_at_the_fermi_level_percent": {"Bi 6p": 79, "Ba 5d": 13, "Bi 6s": 5, "the rest": 4}, "states_at_the_fermi_level_per_eV_per_atom_of_its_element": {"Ba 5d": 0.26, "Bi 6s": 0.034, "Bi 6p": 0.54}}, "ground_state": {"method": "r²SCAN+rVV10", "program": "our DFT code", "energy_above_hull_meV_per_atom": 47, "magnetic_order": "none"}, "notes_on_the_results": {"notes": ["Within 1.5 eV of the Fermi level the density of states, per eV and atom and averaged over about 0.1 eV, is highest (0.96) at −0.85 eV. It stays above half of that from −1.08 to +0.13 eV. Within 1.5 eV of the Fermi level it is lowest (0.14) at −1.25 eV.", "The remaining notes are on the crystal's structure and ground state.", "Another structure of this formula, one built by analogy with a form of BaSb₃, in space group C2/m, lies 27 meV per atom below the crystal."]}, "run_times": {"this_property": ["Our DFT code, r²SCAN+rVV10 single point with density of states, 2 runs (4 atoms, 7×7×7 k-mesh, 13×13×13 k-mesh for the density of states): 12 s each on 4 vCPUs (AMD EPYC).", "Of these, the runs added for the analysis of the shells (methods run: r²SCAN+rVV10) used 48 vCPU-seconds.", "Of these, the runs added for the analysis of the Fermi level (methods run: r²SCAN+rVV10) used 48 vCPU-seconds.", "A calculation may also rest on runs that weren't added for it."]}}